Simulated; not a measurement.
{"formula": "Li3BN2", "space_group": "P4_2/mnm", "property": "band gap under pressure", "method": {"name": "r²SCAN, from cells of slightly less and more volume with the shape and atoms relaxed, at 0 K", "program": "dft", "known_error": "In our tests of r²SCAN on nine mostly stiff crystals without moments, the gap's dE/d ln V was on average 1.0 eV from the measured one and its dE/dP 7 meV per GPa, though a soft crystal's error per GPa can be many times that."}, "notes": ["The remaining notes are on the crystal's structure and ground state.", "The gap in r²SCAN is typically 20 to 30% too narrow, by our tests."], "caution": "Some of these results are doubtful; see the notes after them.", "values": {"gap_slope_with_pressure_meV_per_GPa": 23.2, "gap_slope_with_log_volume_eV": -1.62, "least_direct_gap_slope_with_log_volume_eV": -0.71, "hydrostatic_bulk_modulus_GPa": 69.9}, "structure": {"cell": {"a": 4.631, "c": 5.183}, "sites": [["Li", "2a", 0, 0, 0], ["Li", "4d", 0, 0.5, 0.25], ["B", "2b", 0, 0, 0.5], ["N", "4f", 0.2956, 0.2956, 0]], "relaxed_in": "r²SCAN", "starting_structure": "a measured one from the Crystallography Open Database"}, "ground_state": {"method": "r²SCAN", "program": "dft", "energy_above_hull_meV_per_atom": 0, "band_gap_eV": 4.02, "magnetic_order": "none"}, "notes_on_the_results": {"notes": ["With 2% less and more volume (steps of 0.02 in ln V), and the shape and atoms relaxed, the pressure changes by +1.45 and −1.34 GPa, which is a bulk modulus of 69.9 GPa. Each 1% of volume changes a by 0.20% and c by 0.60%.", "The r²SCAN gap changes by +32 meV when squeezed and by −33 meV when stretched, so dE/d ln V is −1.62 eV and dE/dP is 23.2 meV per GPa.", "The least direct gap changes by +14 meV when squeezed and by −15 meV when stretched, so its dE/d ln V is −0.71 eV and its dE/dP is 10.2 meV per GPa.", "A slope of under 1 eV in the volume is within the method's error, so even its sign is unsure."]}, "run_times": {"this_property": ["r²SCAN relaxation in a fixed cell, 5 runs (12 atoms, 320 k-points): from 4 s (1 step) to 9 s (3 steps) on 16 vCPUs (AMD EPYC), summing to 31 s.", "r²SCAN single point with band energies, 3 runs (12 atoms, 5×5×5 k-mesh): from 5 s (bands at 45 k-points) to 6 s (bands at 46 k-points) on 4 vCPUs (AMD EPYC), summing to 17 s.", "Together these used 9.4 vCPU-minutes."]}}